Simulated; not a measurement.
{"formula": "Ca3MgBr2Cl6", "space_group": "C2/m", "property": "effective masses", "method": {"name": "r²SCAN+rVV10 without spin–orbit coupling or phonons, as the bare bands' conductivity masses, averaged over each edge's carriers at 300 K", "program": "The DFT code and BoltzTraP2 26.3.1", "known_error": "We have no test on bands as narrow as its holes', whose masses depend strongly on the functional, and whose real carriers often hop as small polarons, while in our tests the electrons' masses of 12 semiconductors were 8% off HSE06's."}, "notes": ["A carrier's mass is the harmonic mean over directions.", "The distance to the next band is the least at one k-point, among the states within 0.1 eV of the edge.", "The remaining notes are on the crystal's structure and ground state.", "The gap of a halide in r²SCAN+rVV10 is typically 25 to 35% too narrow, by our tests."], "structure": {"cell": {"a": 13.63, "b": 7.831, "c": 6.094, "beta": 92.88}, "sites": [["Ca", "2a", 0, 0, 0], ["Ca", "4f", 0.25, 0.25, 0.5], ["Mg", "2d", 0, 0.5, 0.5], ["Br", "4i", 0.1817, 0, 0.7924], ["Cl", "4i", 0.3421, 0, 0.2788], ["Cl", "8j", 0.0728, 0.2621, 0.2673]], "relaxed_in": "r²SCAN+rVV10", "starting_structure": "a calculated one from the Alexandria database"}, "values": {"electron_mass_mₑ": 0.63, "electron_masses_by_direction_mₑ": {"along b": 0.56, "at 2° from [10−1]": 0.57, "at 25° from the normal to the ab plane": 0.81}, "electron_density_of_states_mass_mₑ": 0.62, "effective_density_of_conduction_states_at_300_K_per_cm3": 1.2e+19, "conduction_bottom_at": "Γ", "distance_to_the_next_conduction_band_eV": 0.62, "hole_mass_mₑ": 3.4, "hole_masses_by_direction_mₑ": {"at 31° from [101]": 2.0, "at 11° from [10−1]": 3.9, "along b": 7.7}, "hole_density_of_states_mass_mₑ": 4.0, "effective_density_of_valence_states_at_300_K_per_cm3": 2e+20, "valence_top_at": "Γ", "distance_to_the_next_valence_band_eV": 0.02}, "ground_state": {"method": "r²SCAN+rVV10", "program": "dft", "energy_above_hull_meV_per_atom": 37, "magnetic_order": "none"}, "run_times": {"this_property": ["r²SCAN+rVV10 single point with band energies, 5 runs (12 atoms, 30 k-points): from 16 s (bands at 55 k-points) to 33 s (bands at 320 k-points) on 16 vCPUs (Intel Xeon), summing to 1.9 min.", "BoltzTraP2, band interpolation and Boltzmann transport (12 atoms, 6 bands, 470 irreducible k-points): 6 s on 4 vCPUs (Intel Xeon).", "Together these used 31 vCPU-minutes."]}}